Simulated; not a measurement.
{"formula": "Rb3Mg2SnBr9", "space_group": "P-3m1", "property": "refractive index and optical absorption", "method": {"name": "r²SCAN+rVV10 by independent particles, moved to HSE06's gap, without excitons, local fields, phonons or spin–orbit coupling", "program": "dft", "known_error": "In our tests on 54 crystals with direct gaps over 1.2 eV, it missed the refractive index measured below the gap by 3% on average, while Abbe numbers were about a quarter too high, and absorption near the edge was often only half the measured."}, "notes": ["The onsets share the error of HSE06's gap. In our tests on 31 oxides and halides of Zn, Cd, Ga, In, Ge, Sn or Sb, HSE06's gap was nearly always narrower than the measured one, by 0.55 eV on average.", "The remaining notes are on the crystal's structure and ground state.", "The gap of a halide in r²SCAN+rVV10 is typically 25 to 35% too narrow, by our tests."], "caution": "Some of these results are doubtful; see the notes after them.", "values": {"refractive_index_at_long_wavelengths": 1.9, "electronic_permittivity": 3.6, "refractive_index_at_589_nm": 1.97, "birefringence_at_long_wavelengths": 0.008, "birefringence_at_589_nm": 0.005, "abbe_number": 16, "onset_of_direct_absorption_at_1_per_μm_eV": 3.71, "onset_above_band_gap_eV": 0.61, "onset_of_direct_absorption_at_10_per_μm_eV": 3.74, "direct_absorption_at_589_nm_per_μm": 0, "efficiency_of_an_ideal_solar_cell_0.5_μm_thick_by_direct_absorption_percent": 0.4}, "structure": {"cell": {"a": 7.687, "c": 9.498}, "sites": [["Rb", "1a", 0, 0, 0], ["Rb", "2d", "1/3", "2/3", 0.3289], ["Mg", "2d", "1/3", "2/3", 0.8453], ["Sn", "1b", 0, 0, 0.5], ["Br", "3e", 0.5, 0, 0], ["Br", "6i", 0.1737, 0.8263, 0.6805]], "relaxed_in": "r²SCAN+rVV10", "starting_structure": "a calculated one from the Alexandria database"}, "ground_state": {"method": "r²SCAN+rVV10", "program": "dft", "energy_above_hull_meV_per_atom": 44, "magnetic_order": "none"}, "notes_on_the_results": {"notes": ["Every transition is moved up by 0.38 eV, which makes the least direct gap 3.71 eV, as in HSE06. The band gap in HSE06 is 3.09 eV, and without phonons nothing is absorbed between the two.", "The transition across r²SCAN+rVV10's least direct gap, at M, is allowed: its Kane energy 2|p|²/m is 2.79 eV, as a mean over polarisations (4.2 across c and 0.02 along c).", "The polarisations' onsets lie close together: their spread, from where one reaches 1 per μm to where all do, is 0.02 eV.", "Up to 11 eV, the mean ε₂, smoothed by 0.1 eV, has 5 peaks, of which the lowest in energy and the most prominent are 2.8 at 3.9 eV, 3.7 at 5.0 eV, 3.0 at 6.7 eV and 5.5 at 8.4 eV.", "Sunlight (AM1.5G) offers 1.4 mA/cm² above the band gap of 3.09 eV, of which a film 500 nm thick on a mirror, with no reflection at its front, absorbs 0.2 by direct transitions. With only the radiative loss of a perfect absorber with that gap, a film's efficiency would be 0.4%. With so indirect a gap a real film also absorbs with a phonon's help, as silicon does, and could be far more efficient.", "Spin–orbit coupling, which is left out, narrows the least direct gap by 0.06 eV, and may move the onsets by as much."]}, "run_times": {"this_property": ["HSE06 single point with band energies (15 atoms, 18 k-points, bands at 2 k-points): 23 s on 16 vCPUs (Intel Xeon).", "r²SCAN+rVV10 single point with independent-particle optics (15 atoms, 36 k-points, 146 bands, k·p interpolation between the k-points): 1.9 min on 4 vCPUs (Intel Xeon).", "r²SCAN+rVV10 single point with independent-particle optics (15 atoms, 36 k-points, 1 k-point for the optics, 35 empty bands): 51 s on 4 vCPUs (Intel Xeon).", "Together these used 17 vCPU-minutes."]}}